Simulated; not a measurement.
{"formula": "Hf2Ga3", "space_group": "Fdd2", "property": "electric field gradients and quadrupole couplings", "method": {"name": "r²SCAN", "program": "dft", "known_error": "In our tests on 74 crystals, 83 quadrupole couplings of various elements lay typically 10% from the measured ones, and within 25% four times in five, though small ones can be far off."}, "notes": ["The gradients are for atoms at rest. Vzz is the tensor's principal value of largest size. A coupling is the size of eQVzz/h, for the isotope's tabulated quadrupole moment Q (Stone, IAEA, INDC(NDS)-0833, 2021). A site's number counts its element's sites in the structure's order.", "Spin–orbit coupling is left out, which can move the gradients at and beside Hf. In our tests it moved some heavy elements' by next to nothing, and Bi's in Bi₂Se₃ by over half."], "caution": "Some of these results are doubtful; see the notes after them.", "structure": {"cell": {"a": 9.363, "b": 13.62, "c": 5.449}, "sites": [["Hf", "16b", 0.0689, 0.1977, 0], ["Ga", "8a", 0, 0, 0.1327], ["Ga", "16b", 0.0699, 0.1155, 0.5102]], "relaxed_in": "r²SCAN", "starting_structure": "a measured one from the Crystallography Open Database"}, "values": {"sites": {"Hf": {"Vzz_1e21_V_per_m2": -5.41, "asymmetry": 0.76, "isotope": "177Hf", "quadrupole_coupling_size_MHz": 441, "highest_NQR_line_MHz": 88.7}, "Ga1": {"Vzz_1e21_V_per_m2": 5.22, "asymmetry": 0.88, "Vzz_axis": "along c", "isotope": "69Ga", "quadrupole_coupling_size_MHz": 21.6, "highest_NQR_line_MHz": 12.1}, "Ga2": {"Vzz_1e21_V_per_m2": 8.41, "asymmetry": 0.48, "Vzz_axis": "at 43° to its shortest bond (to Ga)", "isotope": "69Ga", "quadrupole_coupling_size_MHz": 34.8, "highest_NQR_line_MHz": 18.0}}}, "ground_state": {"method": "r²SCAN", "program": "dft", "energy_above_hull_meV_per_atom": 0, "magnetic_order": "none"}, "notes_on_the_results": {"notes": ["By Löwdin's projections, Ga1's p orbital along the axis of Vzz holds 0.71 electrons, and the two across it 0.79 each on average; Ga2's p orbital along the axis of Vzz holds 0.64 electrons, and the two across it 0.85 each on average. These counts move charge from anions to cations, so they compare only between sites with like neighbours, and to about 0.03 electron. In our tests such counts followed large changes of a gradient, but not always those of about 10%.", "At Hf, a coarser mesh of k-points may change the gradient by up to a quarter, or by 0.04 × 10²¹ V/m² where it is small.", "Where the asymmetry is near 1, Vzz's sign and axis say little."]}, "run_times": {"this_property": ["r²SCAN single point with electric field gradients, 2 runs (10 atoms): 27 s (1,080 k-points) and 49 s (2,268 k-points) on 16 vCPUs (AMD EPYC).", "r²SCAN single point (10 atoms, 600 k-points): 50 s on 4 vCPUs (AMD EPYC).", "Together these used 24 vCPU-minutes."]}}